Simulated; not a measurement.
{"formula": "BiInTeS2", "space_group": "P2_1/m", "property": "point defect", "of": {"defect": "Ni on In's site"}, "method": {"name": "r²SCAN+rVV10 supercell at one k-point, searched from several starting structures in PBEsol, corrected for its size, and set against HSE06's band edges", "program": "VASP 6.6.1, with our DFT code for the band edges and the permittivity, and pydefect 0.10.1 for the correction", "known_error": "Twenty-nine levels of Ti to Cu, nearly all in tetrahedral semiconductors, were 0.2 eV from measured ones on average, but both in gaps of over 3.5 eV were 0.8 too high; formation energies were 0.5 eV off for Schottky and Frenkel pairs, nearly all in halides, and a like calculation of neutral oxygen vacancies was 0.8 eV off."}, "notes": ["Charges from +3 to −3 were calculated, in a supercell of 50 atoms whose images lie 11.0 Å apart. There, at one mean-value k-point, away from Γ, VASP relaxed 36 defect structures with PBEsol, and then, with r²SCAN+rVV10, the best at each charge that the defect held. A relaxation stops, often at its first step in the second functional, once it is predicted to gain under 4 meV more in the first or 8 meV in the second, and that gain is counted. One that runs out of steps may have up to 50 meV left. The size correction (after Kumagai and Oba) uses a static permittivity of 20 to 109 by axis.", "The remaining notes are on the crystal's structure and ground state.", "With spin–orbit coupling a gap in r²SCAN+rVV10 is usually too narrow, so it needn't be nearer the real one than the gap without."], "caution": "Some of these results are doubtful; see the notes after them.", "values": {"host_band_gap_eV": 1.61, "stable_charges": [3, 1, -1, -2], "further_charges_may_be_stable": true, "transition_levels": [{"charges": "+3/+1", "above_valence_band_eV": 0.25, "below_conduction_band_eV": 1.36}, {"charges": "+1/-1", "above_valence_band_eV": 0.85, "below_conduction_band_eV": 0.76}, {"charges": "-1/-2", "above_valence_band_eV": 1.58, "below_conduction_band_eV": 0.03}], "formation_energy_with_fermi_level_at_valence_band_top_eV": {"+3": -0.64, "+2": -0.33, "+1": -0.14, "0": 0.94, "-1": 1.56, "-2": 3.14, "-3": 4.86}, "formation_energy_with_fermi_level_in_mid_gap_eV": 0.66, "growth_for_these_energies": {"favours_the_defect": "most", "chemical_potentials_from_elements_at_0_K_eV": {"Ni": -0.73, "In": -1.42}, "in_equilibrium_with": ["the phases into which the crystal would decompose, in its place", "solid In₂S₃ from the Materials Project", "solid Bi₂Te₂S from the Materials Project", "solid Ni₃S₄ from the Materials Project", "solid NiTe₂ from the Materials Project", "solid BiInS₃ (structure by analogy)"]}, "unpaired_electrons": {"+3": 0, "+1": 0, "-1": 2, "-2": 1}, "capture_of_a_carrier": {"charge_before": 0, "captures": "electron", "zero_phonon_line_eV": 0.99, "relaxation_energy_eV": 0.68, "mean_phonon_energy_meV": 28, "huang_rhys_factor": 24.5, "classical_barrier_to_nonradiative_capture_eV": 0.04, "emission_peak_if_radiative_eV": null, "emission_width_at_300_K_eV": null}}, "structure": {"cell": {"a": 6.748, "b": 5.321, "c": 7.947, "beta": 96.66}, "sites": [["Bi", "2e", 0.2416, 0.25, 0.4084], ["In", "2e", 0.1172, 0.25, 0.8619], ["Te", "2e", 0.4946, 0.25, 0.7628], ["S", "2e", 0.9015, 0.25, 0.5711], ["S", "2e", 0.9453, 0.25, 0.1215]], "relaxed_in": "r²SCAN+rVV10", "starting_structure": "a calculated one from the Alexandria database"}, "ground_state": {"method": "r²SCAN+rVV10", "program": "our DFT code", "energy_above_hull_meV_per_atom": 110, "magnetic_order": "none"}, "notes_on_the_results": {"notes": ["Aligned by the mean electrostatic potential, HSE06's valence-band top lies 0.21 eV below r²SCAN+rVV10's, and its conduction-band bottom 0.12 eV above r²SCAN+rVV10's, whose gap is 1.27 eV with the supercell's settings. These values leave out spin–orbit coupling, which narrows the ground state's gap by 0.12 eV. Unless it is said below, a deep level stays put while those edges move, so its depth changes by that edge's shift.", "The level (+3/+1) takes more than one electron at once, but there the charge +2 lies 0.07 eV higher, so near that a negative U isn't shown. The level (+1/−1) takes more than one electron at once (negative U), and there the charge 0 lies 0.24 eV higher.", "At a charge of −1, with two unpaired electrons and 75% of the atoms' spin on one Ni, it has 4 S at 2.27 to 2.52 Å and 1 Te at 2.73 Å, where In had 4 S at 2.48 to 2.70 Å and 1 Te at 2.75 Å. At a charge of −2, with one unpaired electron and 83% of the atoms' spin on one Ni, it has 3 S at 2.28 to 2.35 Å and 1 Te at 2.61 Å, where In had 4 S at 2.48 to 2.70 Å and 1 Te at 2.75 Å (of which 1 S is now 3.28 Å away), and lies 0.6 Å off the site. At a charge of +1, it has 4 S at 2.15 to 2.23 Å, where In had 4 S at 2.48 to 2.70 Å and 1 Te at 2.75 Å (of which 1 Te is now 3.42 Å away), and lies 0.6 Å off the site, and one S atom has moved 0.8 Å towards the defect's site. At a charge of +3, it has 4 S at 2.20 to 2.24 Å and 1 Te at 2.74 Å, where In had 4 S at 2.48 to 2.70 Å and 1 Te at 2.75 Å, and lies 0.7 Å off the site, and one Te atom has moved 1.8 Å off its site, and one S and one Te have formed a bond of 2.51 Å.", "These energies put the crystal 110 meV per atom above its competing phases of other formulas, so it is taken as level with them, which narrows the chemical potentials' range or fixes them.", "At a charge of 0 the defect can capture an electron from the conduction-band bottom, which frees 0.99 eV. The atoms then move, by 7.1 amu^½ Å in mass-weighted distance, and give 0.68 eV to phonons, so the emission peaks at 0.31 eV. Of that relaxation, 0.12 eV is the correction for the cell's size, mostly for the ions' polarisation beyond it. The motion and its forces are only those within the cell. By the forces that set off that motion, the phonons' mean energy is 28 meV, and so the Huang–Rhys factor is 24. That makes the band 0.33 eV wide at half its height in the cold, and 0.46 eV at 300 K. The two states' parabolas cross 0.04 eV up, which is the classical barrier to capture without light. Any error in HSE06's gap passes into these energies. This capture is at the level (0/−1), 0.62 eV above the valence-band top and 0.99 eV below the conduction-band bottom. That isn't among the levels above, since the state at a charge of 0 misses being stable by 0.24 eV where it comes nearest. In that state, with one unpaired electron and 64% of the atoms' spin on one Ni, it has 4 S at 2.18 to 2.26 Å and 1 Te at 2.82 Å, where In had 4 S at 2.48 to 2.70 Å and 1 Te at 2.75 Å, and lies 0.4 Å off the site. Stiff modes rule the phonons' mean energy, so the Huang–Rhys factor is a lower bound. This isn't the light of a transition within Ni's own d or f shells, which wasn't calculated. By these energies so much of what the capture frees goes to phonons that it would hardly give light, so its peak and width are only for information. In our tests in GaN, this method's emission peaks were 0.15 to 0.9 eV too low.", "Where Ni has a partly filled d or f shell, its levels are less sure, since r²SCAN misplaces such a shell. That near the valence-band top, and at so high a charge, (+3/+1) may not lie in the gap at all, given the error of the correction for the cell's size. That near the conduction-band bottom, and at so high a charge, (−1/−2) may not lie in the gap at all, given the error of the correction for the cell's size.", "With the Fermi level less than 0.21 eV above the valence-band top, or less than 0.05 eV below the conduction-band bottom, its energy is below zero, so it would form until it had pushed the Fermi level back. No growth is in equilibrium with so unstable a crystal. Its own atoms' chemical potentials are on average 0.11 eV higher than those that are used, and one element's may be many times that, which would shift the formation energies, but not the levels.", "At a charge of −3, where it isn't stable, the last carriers may be the band's own, which only so small a cell holds near the defect. The level (−1/−2) lies inside r²SCAN's own conduction band, and would leave the gap if it moved with that edge to HSE06's. Only the nearest neighbours are listed, so longer bonds may be left out.", "The remaining notes are on the crystal's structure and ground state.", "Spin–orbit coupling narrows the gap in r²SCAN+rVV10 little, if at all. In our tests on such compounds of Pb, Bi or Po, that gap was typically 20 to 30% narrower than HSE06's, which may itself be too wide."]}, "run_times": {"this_property": ["Our DFT code, r²SCAN single point, 2 runs (10 atoms): 6 s (36 k-points) and 17 s (150 k-points) on 4 vCPUs (AMD EPYC).", "Our DFT code, r²SCAN single point with band energies (10 atoms, 36 k-points, bands at 97 k-points): 9 s on 16 vCPUs (AMD EPYC).", "Our DFT code, r²SCAN single point with band energies, 4 runs (10 atoms): from 9 s (36 k-points, bands at 10 k-points) to 22 s (36 k-points, bands at 67 k-points) on 4 vCPUs, summing to 55 s.", "Our DFT code, HSE06 single point with band energies (10 atoms, 75 k-points, bands at 9 k-points): 6.4 min on 16 vCPUs (AMD EPYC).", "Our DFT code, r²SCAN DFPT Γ-point phonons, permittivity and Born charges with their ground state (10 atoms, 60 k-points, 280-point k-mesh for the density and further k-points of its own for the field's response): 98 s on 16 vCPUs (AMD EPYC).", "Our DFT code, r²SCAN DFPT Γ-point phonons with their ground state (10 atoms, 210 k-points): 56 s on 16 vCPUs (AMD EPYC).", "pydefect, finite-size charge corrections, 46 runs: 2 to 4 s each on 4 vCPUs (AMD EPYC), summing to 2.1 min.", "Its runs, timed or not, include those on the perfect crystal, and any on an element, but not those behind its hull of competing phases."]}}